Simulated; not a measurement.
{"material": "amorphous Zr₁O₁.₄₅N₀.₃₆ on SiGe", "family": "amorphous insulators on silicon, germanium and other cubic channels", "design": {"channel": "SiGe", "host": "Zr", "guest": null, "share": 0.4, "nitrogen": 0.2}, "what": "one periodic stack of amorphous Zr₁O₁.₄₅N₀.₃₆ and SiGe(001), with two interfaces", "formula": "Zr42Ge44N18O73Si44", "method": "A stack is periodic, with two abrupt interfaces on SiGe(001), and has no native oxide, interlayer, hydrogen or fixed charge. The insulator has just enough extra anions to take the electrons of the faces' cut bonds. The channel is an unstrained, ordered cell of eight atoms, and not a random alloy. The insulator was melted and quenched between the faces by the learned potential PET-MAD, with every mass set to 25 u, under restraints that keep the channel whole, its back bonds free of anions, the anions apart and the film unpolarised. Then r²SCAN relaxed it for up to about eight steps at one k-point, with the channel's inner planes held, and lined up the two sides by the potentials at their atoms. The insulator's edges are medians over 6 cells of the glass alone, which PET-MAD quenched and r²SCAN relaxed. They are from PBE0 with 1/ε∞ of exact exchange, in one snapshot of PET-MAD's zero-point and 300 K vibrations. The channel's edges are HSE06's at r²SCAN's lattice, with the valence edge raised as spin–orbit coupling raises r²SCAN's. The code is our DFT code, but for the channel's lattice and spin–orbit shift and the glass's ε∞, which are VASP's.", "check_against_measurements": {"summary": "This method failed its check, against internal photoemission from one group on 12 channels and photoemission from seven groups on silicon. Between channels, a change in the insulator's conduction edge over the channel's valence edge was 0.68 eV off (root mean square), where 0.5 was allowed and predicting no change gives 0.70. A change of insulator was 0.69 eV off for electrons, against 0.64, and 0.87 for holes, against 0.92. Without silica, both were about twice as far off as predicting no change. Against internal photoemission, the conduction edges of insulators other than silica lay 0.5 eV too low on silicon, on average, and 0.5 eV too high on germanium. Barriers for holes were 0.7 eV too high on average, and Al₂O₃'s and HfO₂'s on silicon 0.9 to 2.3 eV too high. Nine of the alloy channels weren't compared, SiGe among them. The channel's gap, which the barrier for electrons subtracts, is unchecked, as are the density, the permittivity and the bonds.", "properties": {}}, "caveats": ["The potential feels no long-range field, and it sets where the ions near the interface end up, and so the interface's dipole. Melting eight pairs again in r²SCAN moved their mean barriers by up to 0.7 eV, and the standard errors leave that out.", "A stack has a gap if r²SCAN gives it over 0.3 eV at its one k-point. The others are averaged in, and the mean is unsound if they are the majority.", "By our own rule, a cell is partly crystallised if its cations' strongest Bragg peak is over half a perfect crystal's. Glassy ones have 0.15 to 0.4 of it, and some lie between.", "The hybrid's gaps of these glasses can miss those of real films by about 2 eV either way. Silica's is 9.9 eV against a measured 8.9 (Afanas'ev and Stesmans, 2000)."], "this_stack": {"electron_barrier_ev": 0.891, "hole_barrier_ev": 2.367, "r2scan_gap_at_one_k_point_ev": 1.172}, "mean_of_all_stacks": {"electron_barrier_ev": 1.095, "hole_barrier_ev": 2.163, "percent_with_a_gap": 70.0}, "partly_crystallised": false, "strongest_bragg_peak_of_the_cations": 0.346, "mean_atom_of_the_channel_faces": {"bonds_to_insulator_anions": 2.062, "bonds_to_insulator_cations": 0.0, "bonds_along_the_face": 0.0, "share_with_under_four_bonds": 0.0}, "largest_force_left_ev_angstrom": 0.135, "quench_ps": 13.8, "structure_from_learned_potential": {"lattice_angstrom": [[11.106, 0.0, 0.0], [0.0, 11.106, 0.0], [0.0, 0.0, 29.886]], "sites_fractional": [["Si", 0.9883, 0.9831, 0.4638], ["Ge", 0.2734, 0.2807, 0.4667], ["Si", 0.9832, 0.4701, 0.4675], ["Ge", 0.2709, 0.7701, 0.4599], ["Si", 0.4912, 0.9812, 0.4641], ["Ge", 0.7676, 0.2683, 0.4679], ["Si", 0.4794, 0.483, 0.4662], ["Ge", 0.7759, 0.7788, 0.4707], ["Si", 0.1194, 0.3719, 0.4188], ["Ge", 0.3804, 0.1256, 0.4209], ["Si", 0.1214, 0.8777, 0.4164], ["Ge", 0.3828, 0.6207, 0.4166], ["Si", 0.618, 0.3751, 0.4207], ["Ge", 0.8775, 0.1218, 0.4194], ["Si", 0.6266, 0.8721, 0.4191], ["Ge", 0.8831, 0.6247, 0.4236], ["Si", 0.0026, 0.2463, 0.3723], ["Ge", 0.2478, 0.0061, 0.3724], ["Si", 0.0027, 0.7459, 0.3727], ["Ge", 0.2434, 0.5009, 0.3723], ["Si", 0.5045, 0.2478, 0.3729], ["Ge", 0.7448, 0.002, 0.3723], ["Si", 0.5066, 0.7482, 0.3718], ["Ge", 0.7469, 0.504, 0.3749], ["Si", 0.1223, 0.125, 0.3252], ["Ge", 0.3778, 0.375, 0.3252], ["Si", 0.1223, 0.625, 0.3252], ["Ge", 0.3778, 0.875, 0.3252], ["Si", 0.6223, 0.125, 0.3252], ["Ge", 0.8778, 0.375, 0.3252], ["Si", 0.6223, 0.625, 0.3252], ["Ge", 0.8778, 0.875, 0.3252], ["Si", 0.0027, 0.0, 0.2787], ["Ge", 0.2472, 0.25, 0.2787], ["Si", 0.0027, 0.5, 0.2787], ["Ge", 0.2472, 0.75, 0.2787], ["Si", 0.5027, 0.0, 0.2787], ["Ge", 0.7472, 0.25, 0.2787], ["Si", 0.5027, 0.5, 0.2787], ["Ge", 0.7472, 0.75, 0.2787], ["Si", 0.1223, 0.375, 0.2323], ["Ge", 0.3778, 0.125, 0.2323], ["Si", 0.1223, 0.875, 0.2323], ["Ge", 0.3778, 0.625, 0.2323], ["Si", 0.6223, 0.375, 0.2323], ["Ge", 0.8778, 0.125, 0.2323], ["Si", 0.6223, 0.875, 0.2323], ["Ge", 0.8778, 0.625, 0.2323], ["Si", 0.0027, 0.25, 0.1858], ["Ge", 0.2472, 0.0, 0.1858], ["Si", 0.0027, 0.75, 0.1858], ["Ge", 0.2472, 0.5, 0.1858], ["Si", 0.5027, 0.25, 0.1858], ["Ge", 0.7472, 0.0, 0.1858], ["Si", 0.5027, 0.75, 0.1858], ["Ge", 0.7472, 0.5, 0.1858], ["Si", 0.1223, 0.125, 0.1394], ["Ge", 0.3778, 0.375, 0.1394], ["Si", 0.1223, 0.625, 0.1394], ["Ge", 0.3778, 0.875, 0.1394], ["Si", 0.6223, 0.125, 0.1394], ["Ge", 0.8778, 0.375, 0.1394], ["Si", 0.6223, 0.625, 0.1394], ["Ge", 0.8778, 0.875, 0.1394], ["Si", 0.0035, 0.0005, 0.0934], ["Ge", 0.2518, 0.243, 0.0936], ["Si", 0.0038, 0.5033, 0.0933], ["Ge", 0.2467, 0.7497, 0.0898], ["Si", 0.51, 0.9989, 0.091], ["Ge", 0.74, 0.2525, 0.0899], ["Si", 0.5031, 0.505, 0.0894], ["Ge", 0.7428, 0.7498, 0.0878], ["Si", 0.1245, 0.3709, 0.0512], ["Ge", 0.3918, 0.1302, 0.0462], ["Si", 0.12, 0.8817, 0.0443], ["Ge", 0.38, 0.6314, 0.0401], ["Si", 0.6171, 0.3799, 0.0388], ["Ge", 0.8789, 0.1234, 0.0481], ["Si", 0.6158, 0.8787, 0.0366], ["Ge", 0.8856, 0.6259, 0.0435], ["Si", 0.9922, 0.2623, 0.0054], ["Ge", 0.2741, 0.9928, 0.0002], ["Si", 0.986, 0.774, 0.9957], ["Ge", 0.2548, 0.4732, 0.9983], ["Si", 0.4725, 0.2731, 0.9913], ["Ge", 0.7795, 0.9891, 0.9944], ["Si", 0.4652, 0.783, 0.9863], ["Ge", 0.7903, 0.4688, 0.996], ["O", 0.4119, 0.6157, 0.8596], ["O", 0.2367, 0.2438, 0.6097], ["O", 0.9414, 0.4478, 0.6235], ["N", 0.2435, 0.9933, 0.5802], ["O", 0.3946, 0.6671, 0.7773], ["N", 0.2186, 0.7458, 0.6048], ["Zr", 0.0965, 0.349, 0.6381], ["N", 0.8885, 0.3442, 0.9761], ["N", 0.3451, 0.87, 0.966], ["N", 0.0485, 0.7189, 0.9466], ["Zr", 0.7041, 0.4673, 0.8876], ["O", 0.7001, 0.5204, 0.6697], ["O", 0.5653, 0.4474, 0.7484], ["N", 0.3783, 0.3924, 0.4933], ["Zr", 0.2215, 0.7473, 0.9183], ["Zr", 0.3388, 0.8353, 0.5584], ["Zr", 0.6723, 0.2647, 0.7895], ["O", 0.9373, 0.417, 0.7385], ["Zr", 0.6244, 0.1186, 0.8993], ["O", 0.7443, 0.4377, 0.8055], ["O", 0.5392, 0.2002, 0.9512], ["O", 0.9057, 0.609, 0.7801], ["Zr", 0.8757, 0.0524, 0.815], ["O", 0.9947, 0.2473, 0.5849], ["N", 0.0082, 0.3613, 0.8816], ["Zr", 0.6689, 0.1535, 0.6765], ["O", 0.1509, 0.9223, 0.9032], ["Zr", 0.632, 0.8832, 0.76], ["O", 0.2468, 0.1716, 0.8701], ["O", 0.6841, 0.8496, 0.6945], ["O", 0.9513, 0.0768, 0.8769], ["O", 0.7331, 0.9915, 0.587], ["Zr", 0.4236, 0.4907, 0.9123], ["O", 0.4138, 0.75, 0.6753], ["O", 0.2238, 0.2401, 0.5225], ["O", 0.8924, 0.8144, 0.642], ["O", 0.5578, 0.5674, 0.4991], ["O", 0.5871, 0.4729, 0.9365], ["O", 0.4633, 0.1327, 0.8638], ["O", 0.164, 0.6901, 0.7764], ["O", 0.6972, 0.7324, 0.6133], ["Zr", 0.9063, 0.2382, 0.9139], ["Zr", 0.3902, 0.2844, 0.8351], ["O", 0.4104, 0.484, 0.6737], ["O", 0.7041, 0.0995, 0.833], ["Zr", 0.2464, 0.5756, 0.8193], ["O", 0.6746, 0.6607, 0.7677], ["O", 0.9877, 0.0709, 0.7587], ["Zr", 0.6176, 0.1119, 0.5621], ["Zr", 0.7633, 0.5087, 0.7349], ["O", 0.8233, 0.8912, 0.769], ["O", 0.5354, 0.7268, 0.9426], ["O", 0.3525, 0.4362, 0.7896], ["O", 0.8389, 0.0821, 0.6866], ["Zr", 0.0026, 0.5373, 0.9175], ["Zr", 0.1554, 0.0657, 0.7231], ["O", 0.3912, 0.8849, 0.4862], ["O", 0.8889, 0.8423, 0.8562], ["O", 0.8962, 0.8918, 0.4912], ["O", 0.0557, 0.1975, 0.9597], ["Zr", 0.8715, 0.9114, 0.7002], ["Zr", 0.5307, 0.5505, 0.8031], ["Zr", 0.1223, 0.6291, 0.5577], ["Zr", 0.5744, 0.4043, 0.6429], ["Zr", 0.5506, 0.8411, 0.6419], ["Zr", 0.347, 0.3545, 0.5636], ["O", 0.6472, 0.6296, 0.8567], ["O", 0.2882, 0.2028, 0.7316], ["Zr", 0.1112, 0.1181, 0.5589], ["O", 0.0621, 0.0668, 0.4981], ["N", 0.2715, 0.0055, 0.6726], ["N", 0.8749, 0.2389, 0.7999], ["O", 0.7415, 0.5047, 0.5808], ["O", 0.6347, 0.8372, 0.8264], ["Zr", 0.523, 0.7858, 0.8784], ["O", 0.7681, 0.0661, 0.9397], ["O", 0.6296, 0.0654, 0.7446], ["N", 0.731, 0.7556, 0.5275], ["O", 0.7362, 0.2323, 0.5267], ["N", 0.3534, 0.3571, 0.9673], ["Zr", 0.9412, 0.4202, 0.8165], ["Zr", 0.302, 0.7928, 0.7406], ["Zr", 0.7988, 0.7063, 0.8223], ["O", 0.7404, 0.2844, 0.8919], ["O", 0.1571, 0.4805, 0.6837], ["O", 0.0605, 0.2281, 0.686], ["Zr", 0.8474, 0.8564, 0.5751], ["O", 0.4813, 0.2267, 0.7761], ["Zr", 0.1377, 0.8994, 0.6313], ["O", 0.0589, 0.5174, 0.5095], ["O", 0.1088, 0.4703, 0.7916], ["N", 0.6979, 0.2593, 0.617], ["O", 0.183, 0.7074, 0.6947], ["Zr", 0.3399, 0.0146, 0.8969], ["O", 0.0497, 0.9321, 0.6911], ["O", 0.1379, 0.4508, 0.9529], ["O", 0.2191, 0.4897, 0.5937], ["O", 0.4717, 0.7245, 0.5848], ["O", 0.9042, 0.6217, 0.6964], ["N", 0.534, 0.3948, 0.8505], ["Zr", 0.618, 0.6341, 0.5575], ["O", 0.4597, 0.208, 0.5752], ["Zr", 0.8445, 0.6179, 0.6327], ["N", 0.8944, 0.8837, 0.9731], ["Zr", 0.3701, 0.0849, 0.6209], ["O", 0.4886, 0.4563, 0.5867], ["Zr", 0.827, 0.3399, 0.5796], ["O", 0.8786, 0.3794, 0.4882], ["N", 0.7347, 0.2901, 0.7241], ["Zr", 0.4009, 0.3613, 0.7258], ["O", 0.0073, 0.9668, 0.5852], ["O", 0.3154, 0.6091, 0.9444], ["N", 0.5022, 0.2587, 0.6825], ["O", 0.5342, 0.956, 0.9055], ["O", 0.2879, 0.3997, 0.877], ["Zr", 0.0595, 0.5792, 0.7342], ["Zr", 0.4403, 0.0821, 0.7243], ["O", 0.2291, 0.9471, 0.7639], ["Zr", 0.2027, 0.2765, 0.9232], ["N", 0.2254, 0.7308, 0.5154], ["Zr", 0.9724, 0.9099, 0.9094], ["O", 0.4814, 0.9564, 0.5844], ["O", 0.8786, 0.5615, 0.862], ["O", 0.3487, 0.8403, 0.8705], ["O", 0.2725, 0.102, 0.9519], ["N", 0.5265, 0.0281, 0.6621], ["O", 0.1425, 0.6223, 0.8736], ["O", 0.4556, 0.9053, 0.7472], ["Zr", 0.2883, 0.6159, 0.6512], ["O", 0.5697, 0.0536, 0.5009], ["Zr", 0.9115, 0.2322, 0.7302], ["O", 0.9553, 0.6831, 0.5778], ["O", 0.8149, 0.5403, 0.9408]]}, "structure_after_r2scan": {"lattice_angstrom": [[11.106, 0.0, 0.0], [0.0, 11.106, 0.0], [0.0, 0.0, 29.886]], "sites_fractional": [["Si", 0.9819, 0.9809, 0.4639], ["Ge", 0.2688, 0.2776, 0.4674], ["Si", 0.9782, 0.4666, 0.4685], ["Ge", 0.2645, 0.767, 0.4609], ["Si", 0.485, 0.9775, 0.4651], ["Ge", 0.763, 0.2663, 0.4685], ["Si", 0.4751, 0.4796, 0.467], ["Ge", 0.769, 0.7775, 0.4706], ["Si", 0.1155, 0.3688, 0.4198], ["Ge", 0.3765, 0.1243, 0.4219], ["Si", 0.1184, 0.8756, 0.4173], ["Ge", 0.3789, 0.6201, 0.4178], ["Si", 0.6147, 0.3726, 0.4216], ["Ge", 0.8731, 0.1217, 0.4197], ["Si", 0.6219, 0.8709, 0.4195], ["Ge", 0.8796, 0.6242, 0.4249], ["Si", 0.0004, 0.2449, 0.372], ["Ge", 0.2459, 0.0035, 0.3725], ["Si", 0.0007, 0.7442, 0.3728], ["Ge", 0.2411, 0.4986, 0.3726], ["Si", 0.502, 0.2456, 0.3729], ["Ge", 0.7422, 0.9998, 0.3721], ["Si", 0.5036, 0.7461, 0.3717], ["Ge", 0.7455, 0.5014, 0.3751], ["Si", 0.1223, 0.125, 0.3252], ["Ge", 0.3778, 0.375, 0.3252], ["Si", 0.1223, 0.625, 0.3252], ["Ge", 0.3778, 0.875, 0.3252], ["Si", 0.6223, 0.125, 0.3252], ["Ge", 0.8778, 0.375, 0.3252], ["Si", 0.6223, 0.625, 0.3252], ["Ge", 0.8778, 0.875, 0.3252], ["Si", 0.0027, 0.0, 0.2787], ["Ge", 0.2472, 0.25, 0.2787], ["Si", 0.0027, 0.5, 0.2787], ["Ge", 0.2472, 0.75, 0.2787], ["Si", 0.5027, 0.0, 0.2787], ["Ge", 0.7472, 0.25, 0.2787], ["Si", 0.5027, 0.5, 0.2787], ["Ge", 0.7472, 0.75, 0.2787], ["Si", 0.1223, 0.375, 0.2323], ["Ge", 0.3778, 0.125, 0.2323], ["Si", 0.1223, 0.875, 0.2323], ["Ge", 0.3778, 0.625, 0.2323], ["Si", 0.6223, 0.375, 0.2323], ["Ge", 0.8778, 0.125, 0.2323], ["Si", 0.6223, 0.875, 0.2323], ["Ge", 0.8778, 0.625, 0.2323], ["Si", 0.0027, 0.25, 0.1858], ["Ge", 0.2472, 0.0, 0.1858], ["Si", 0.0027, 0.75, 0.1858], ["Ge", 0.2472, 0.5, 0.1858], ["Si", 0.5027, 0.25, 0.1858], ["Ge", 0.7472, 0.0, 0.1858], ["Si", 0.5027, 0.75, 0.1858], ["Ge", 0.7472, 0.5, 0.1858], ["Si", 0.1223, 0.125, 0.1394], ["Ge", 0.3778, 0.375, 0.1394], ["Si", 0.1223, 0.625, 0.1394], ["Ge", 0.3778, 0.875, 0.1394], ["Si", 0.6223, 0.125, 0.1394], ["Ge", 0.8778, 0.375, 0.1394], ["Si", 0.6223, 0.625, 0.1394], ["Ge", 0.8778, 0.875, 0.1394], ["Si", 0.0028, 0.9996, 0.0942], ["Ge", 0.2497, 0.2459, 0.0939], ["Si", 0.0041, 0.5024, 0.0936], ["Ge", 0.2478, 0.75, 0.0907], ["Si", 0.5086, 0.0003, 0.0914], ["Ge", 0.7404, 0.2527, 0.0906], ["Si", 0.5039, 0.5045, 0.0904], ["Ge", 0.7424, 0.7498, 0.0884], ["Si", 0.1255, 0.3745, 0.0499], ["Ge", 0.3897, 0.1325, 0.0469], ["Si", 0.119, 0.88, 0.0452], ["Ge", 0.382, 0.6308, 0.0417], ["Si", 0.617, 0.3801, 0.0395], ["Ge", 0.8792, 0.1233, 0.049], ["Si", 0.615, 0.8788, 0.0371], ["Ge", 0.8847, 0.6245, 0.0442], ["Si", 0.991, 0.262, 0.0065], ["Ge", 0.2728, 0.9923, 0.0021], ["Si", 0.9852, 0.7725, 0.9978], ["Ge", 0.2574, 0.4824, 0.9969], ["Si", 0.4731, 0.2741, 0.9928], ["Ge", 0.7793, 0.988, 0.996], ["Si", 0.4635, 0.7817, 0.9886], ["Ge", 0.7898, 0.4672, 0.9971], ["O", 0.4081, 0.6209, 0.8615], ["O", 0.2324, 0.2397, 0.6105], ["O", 0.9397, 0.4486, 0.6228], ["N", 0.2337, 0.9878, 0.5819], ["O", 0.3924, 0.6736, 0.7789], ["N", 0.2126, 0.7415, 0.6058], ["Zr", 0.0949, 0.3501, 0.638], ["N", 0.8822, 0.3382, 0.9783], ["N", 0.3411, 0.8658, 0.9694], ["N", 0.0484, 0.7144, 0.9496], ["Zr", 0.703, 0.47, 0.8886], ["O", 0.6986, 0.5197, 0.6711], ["O", 0.566, 0.4478, 0.7508], ["N", 0.3733, 0.3892, 0.4944], ["Zr", 0.2185, 0.7523, 0.9221], ["Zr", 0.3317, 0.8323, 0.5596], ["Zr", 0.6719, 0.2675, 0.7895], ["O", 0.9356, 0.4189, 0.7399], ["Zr", 0.6242, 0.1204, 0.9004], ["O", 0.7438, 0.4406, 0.8066], ["O", 0.5426, 0.199, 0.954], ["O", 0.9031, 0.6126, 0.7803], ["Zr", 0.8744, 0.0534, 0.8161], ["O", 0.9903, 0.246, 0.5859], ["N", 0.003, 0.3643, 0.8819], ["Zr", 0.6677, 0.1504, 0.6766], ["O", 0.1443, 0.9233, 0.908], ["Zr", 0.6293, 0.8816, 0.7608], ["O", 0.2449, 0.1741, 0.8715], ["O", 0.6813, 0.8513, 0.6944], ["O", 0.9496, 0.0801, 0.8774], ["O", 0.7212, 0.9849, 0.5909], ["Zr", 0.424, 0.4941, 0.9135], ["O", 0.413, 0.7518, 0.6757], ["O", 0.2202, 0.2338, 0.5233], ["O", 0.8945, 0.812, 0.642], ["O", 0.5528, 0.5615, 0.501], ["O", 0.5868, 0.4765, 0.938], ["O", 0.4631, 0.141, 0.8667], ["O", 0.1614, 0.6958, 0.7769], ["O", 0.6963, 0.7314, 0.6133], ["Zr", 0.9041, 0.2412, 0.9151], ["Zr", 0.3881, 0.2892, 0.8366], ["O", 0.4115, 0.4852, 0.6755], ["O", 0.7037, 0.1026, 0.8347], ["Zr", 0.244, 0.5829, 0.8199], ["O", 0.6716, 0.6636, 0.7686], ["O", 0.9917, 0.0777, 0.7617], ["Zr", 0.611, 0.1087, 0.5635], ["Zr", 0.7615, 0.5119, 0.7359], ["O", 0.821, 0.8915, 0.7697], ["O", 0.5268, 0.7261, 0.943], ["O", 0.3518, 0.442, 0.791], ["O", 0.8368, 0.0795, 0.6895], ["Zr", 0.0036, 0.542, 0.9171], ["Zr", 0.1531, 0.0685, 0.7238], ["O", 0.384, 0.8823, 0.4875], ["O", 0.8845, 0.8465, 0.8579], ["O", 0.8878, 0.8917, 0.4917], ["O", 0.0534, 0.1967, 0.9605], ["Zr", 0.8675, 0.9064, 0.7004], ["Zr", 0.5271, 0.5546, 0.8039], ["Zr", 0.1164, 0.6243, 0.5583], ["Zr", 0.5737, 0.4027, 0.6429], ["Zr", 0.5486, 0.8421, 0.6414], ["Zr", 0.3429, 0.3505, 0.5639], ["O", 0.6455, 0.6325, 0.8577], ["O", 0.2887, 0.2033, 0.7319], ["Zr", 0.1038, 0.1145, 0.5593], ["O", 0.0538, 0.0644, 0.4989], ["N", 0.2638, 0.9984, 0.6733], ["N", 0.8698, 0.2408, 0.8004], ["O", 0.7349, 0.5009, 0.5826], ["O", 0.6308, 0.8408, 0.8272], ["Zr", 0.5186, 0.7894, 0.8791], ["O", 0.7703, 0.0602, 0.9397], ["O", 0.6253, 0.0667, 0.7463], ["N", 0.7242, 0.7541, 0.5278], ["O", 0.7304, 0.2263, 0.5272], ["N", 0.3557, 0.3589, 0.9682], ["Zr", 0.9388, 0.4224, 0.8168], ["Zr", 0.2992, 0.7982, 0.7405], ["Zr", 0.7977, 0.7102, 0.823], ["O", 0.7373, 0.2865, 0.8944], ["O", 0.1555, 0.4809, 0.6845], ["O", 0.0592, 0.2302, 0.6866], ["Zr", 0.8405, 0.854, 0.5749], ["O", 0.4782, 0.2294, 0.7778], ["Zr", 0.1266, 0.8935, 0.6326], ["O", 0.0548, 0.5102, 0.511], ["O", 0.1069, 0.4761, 0.7929], ["N", 0.697, 0.2566, 0.6174], ["O", 0.1818, 0.708, 0.6951], ["Zr", 0.3378, 0.0198, 0.8975], ["O", 0.045, 0.9317, 0.6936], ["O", 0.1325, 0.4476, 0.9532], ["O", 0.2151, 0.4849, 0.5947], ["O", 0.4682, 0.722, 0.5862], ["O", 0.903, 0.6223, 0.6967], ["N", 0.5316, 0.4007, 0.8527], ["Zr", 0.6133, 0.6312, 0.5581], ["O", 0.4561, 0.205, 0.5775], ["Zr", 0.8421, 0.6161, 0.6329], ["N", 0.8926, 0.8807, 0.9754], ["Zr", 0.3593, 0.0815, 0.622], ["O", 0.4819, 0.4533, 0.5881], ["Zr", 0.8246, 0.3376, 0.5783], ["O", 0.8721, 0.3781, 0.4908], ["N", 0.7332, 0.2898, 0.7246], ["Zr", 0.4009, 0.3626, 0.7269], ["O", 0.9983, 0.9666, 0.5863], ["O", 0.3064, 0.6035, 0.9487], ["N", 0.5041, 0.2608, 0.6842], ["O", 0.5291, 0.9582, 0.9064], ["O", 0.2876, 0.4013, 0.8793], ["Zr", 0.0577, 0.5812, 0.7347], ["Zr", 0.4403, 0.0834, 0.7265], ["O", 0.2319, 0.953, 0.7651], ["Zr", 0.2029, 0.2782, 0.9257], ["N", 0.2196, 0.7264, 0.5167], ["Zr", 0.9651, 0.9177, 0.9116], ["O", 0.4716, 0.9535, 0.5867], ["O", 0.8774, 0.566, 0.8626], ["O", 0.3432, 0.8452, 0.8727], ["O", 0.2748, 0.1031, 0.9535], ["N", 0.5206, 0.0308, 0.6632], ["O", 0.1436, 0.6278, 0.8754], ["O", 0.4543, 0.9065, 0.748], ["Zr", 0.2877, 0.6152, 0.6522], ["O", 0.562, 0.0459, 0.5034], ["Zr", 0.9102, 0.2345, 0.7309], ["O", 0.9494, 0.6816, 0.5774], ["O", 0.816, 0.5373, 0.9417]]}, "definitions": "The barrier for holes is the channel's valence edge less the insulator's, and that for electrons is the insulator's conduction edge less the channel's. By our own rule, the glass's valence edge passes over one filled level for every 20 anions, which in oxides usually puts it 0.2 to 0.7 eV under the highest, and with nitrogen can put it further. Its conduction edge passes over up to as many empty levels that are spread over fewer than ten atoms.", "run_times": ["r²SCAN and HSE06 on the channel's crystal in our DFT code (8 atoms): 40 s on 16 vCPUs (AMD EPYC).", "melt, quench and vibrations of the glass with PET-MAD, 6 runs (101 atoms): 2,112 to 2,162 s each on 4 vCPUs (AMD EPYC).", "r²SCAN relaxation of the glass in our DFT code, 6 runs (101 atoms): 88 to 740 s each on 16 vCPUs (AMD EPYC).", "levels of the glass in our DFT code, once with HSE06 and twice with dielectric-dependent PBE0, 6 runs (101 atoms): 194 to 850 s each on 16 vCPUs (AMD EPYC, Intel Xeon).", "melt and quench of the insulator on the channel with PET-MAD, 10 runs (221 atoms): 585 to 2,025 s each on 16 vCPUs (AMD EPYC, Intel Xeon).", "r²SCAN relaxation of the stack in our DFT code, 10 runs (221 atoms): 168 to 364 s each on 16 vCPUs (AMD EPYC)."]}